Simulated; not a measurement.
{"formula": "YTi2Al20", "space_group": "Fd-3m", "property": "electric field gradients and quadrupole couplings", "method": {"name": "r²SCAN", "program": "dft", "known_error": "In our tests on 74 crystals, 83 quadrupole couplings of various elements lay typically 10% from the measured ones, and within 25% four times in five, though small ones can be far off."}, "notes": ["The gradients are for atoms at rest. Vzz is the tensor's principal value of largest size. A coupling is the size of eQVzz/h, for the isotope's tabulated quadrupole moment Q (Stone, IAEA, INDC(NDS)-0833, 2021). A site's number counts its element's sites in the structure's order."], "caution": "Some of these results are doubtful; see the notes after them.", "structure": {"origin_choice": 2, "cell": {"a": 14.566}, "sites": [["Y", "8a", 0.125, 0.125, 0.125], ["Ti", "16d", 0.5, 0.5, 0.5], ["Al", "16c", 0, 0, 0], ["Al", "48f", 0.4864, 0.125, 0.125], ["Al", "96g", 0.0595, 0.0595, 0.3249]], "relaxed_in": "r²SCAN", "starting_structure": "a guess, made by putting other elements into another crystal's structure, and relaxing or resizing it with learned potentials"}, "values": {"sites": {"Y": {"Vzz_1e21_V_per_m2": 0.0}, "Ti": {"Vzz_1e21_V_per_m2": -3.14, "asymmetry": 0.0, "isotope": "49Ti", "quadrupole_coupling_size_MHz": 18.7, "highest_NQR_line_MHz": 4.02}, "Al1": {"Vzz_1e21_V_per_m2": -0.87, "asymmetry": 0.0, "Vzz_axis": "along ⟨111⟩ (towards a neighbouring Y)", "isotope": "27Al", "quadrupole_coupling_size_MHz": 3.07, "highest_NQR_line_MHz": 0.922}, "Al2": {"Vzz_1e21_V_per_m2": -3.82, "asymmetry": 0.18, "Vzz_axis": "along ⟨110⟩ (towards a neighbouring Ti)", "isotope": "27Al", "quadrupole_coupling_size_MHz": 13.6, "highest_NQR_line_MHz": 4.04}, "Al3": {"Vzz_1e21_V_per_m2": 1.84, "asymmetry": 0.29, "Vzz_axis": "along ⟨110⟩", "isotope": "27Al", "quadrupole_coupling_size_MHz": 6.52, "highest_NQR_line_MHz": 1.92}}}, "ground_state": {"method": "r²SCAN", "program": "dft", "energy_above_hull_meV_per_atom": 2, "magnetic_order": "none"}, "notes_on_the_results": {"notes": ["At Al1, a coarser mesh of k-points changes the gradient by 7%.", "By Löwdin's projections, Al1's p orbital along the axis of Vzz holds 0.69 electrons, and the two across it 0.62 each on average; Al2's p orbital along the axis of Vzz holds 0.84 electrons, and the two across it 0.66 each on average; Al3's p orbital along the axis of Vzz holds 0.66 electrons, and the two across it 0.74 each on average. These counts move charge from anions to cations, so they compare only between sites with like neighbours, and to about 0.03 electron. In our tests an imbalance of under 0.2 electron followed the gradient poorly.", "At Ti, a coarser mesh of k-points may change the gradient by up to a quarter, or by 0.04 × 10²¹ V/m² where it is small."]}, "run_times": {"this_property": ["r²SCAN single point with electric field gradients, 2 runs (46 atoms): 9 s (4×4×4 k-mesh) and 10 s (5×5×5 k-mesh) on 16 vCPUs (AMD EPYC).", "r²SCAN single point (46 atoms, 5×5×5 k-mesh): 15 s on 16 vCPUs (AMD EPYC).", "Together these used 9.1 vCPU-minutes."]}}